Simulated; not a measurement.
{"reaction": "Si(NMe2)3(OH) → Si(NMe2)2(OH) + NMe2", "what": "Loss of NMe2 from tris(dimethylamino)(hydroxy)silane as a radical, in the gas", "ligands": {"NMe2": "dimethylamido", "OH": "hydroxo"}, "about": "Each species is calculated as one uncharged molecule in vacuum, in its lowest form found, whatever its form in a real solid, liquid or vapour. Molecules are chosen to fill series, and some have never been made.", "series": ["Loss of NMe2 from M(NMe2)3(OH) as a radical, in the gas", "Loss of X from Si(OH)X3 as a radical, in the gas", "Loss of NMe2 from Si(NMe2)3Z as a radical, in the gas", "Loss of NMe2 from Si(NMe2)ₙ(OH)₄₋ₙ as a radical, in the gas"], "method": {"program": "The DFT code, in Gaussian basis sets, with all electrons and scalar relativity (X2C).", "structures": "Shapes, conformers and spins were searched with the learned potential OrbMol-v2. The lowest few of each spin were then relaxed in PBE0-D3(BJ), which also gave the harmonic vibrations. That used x2c-TZVPPall on C and H, and the energies' basis on other atoms.", "energies": "Single points on those structures, each with a search for lower electronic states, in x2c-TZVPPall (quadruple zeta from K on) with added diffuse functions, and with no counterpoise correction. Open shells are unrestricted, and so is a singlet where that lowers it. Each species has the spin that is lowest in ωB97M-V, which is the main method. ωB97M(2) is a double hybrid.", "CCSD(T)": "On restricted Hartree–Fock orbitals, in x2c-TZVPPall, plus MP2's change on going to x2c-QZVPPall with added diffuse functions. Hf to Hg instead have cc-pwCVTZ-PP and cc-pwCVQZ-PP, with core potentials. The valence is correlated, with any shells just under it, and the rest is frozen. It isn't extrapolated to a complete basis.", "thermal_terms": "An ideal gas at 1 bar, of rigid rotors with PBE0-D3(BJ)'s unscaled harmonic vibrations. The entropy of modes under about 100 cm⁻¹ is damped by Grimme's formula. Only one conformer counts, so entropies and free energies of floppy molecules are rough. All the methods share these terms, and the spin–orbit shift.", "charges_and_bond_orders": "Intrinsic charges and spin populations come from the DFT code's own form of intrinsic atomic orbitals, and bond orders are Wiberg–Mayer indices in similar orbitals.", "spin_orbit_coupling": "Only degenerate radicals' first-order lowering is counted, from their PBE0 orbitals, or for a free atom from the DFT code's built-in PBE atom."}, "check_against_measurements": "This reaction counts as unchecked, as the check had too few cases like it. On 36 measured main-group bond enthalpies (nearly all to H, halogens or alkyls, and none of them to Ga or In), ωB97M-V is off by a mean of 10 kJ/mol (3.1%), and passes the marks that were set beforehand.", "check_of_the_search": "Of 139 random reactions that were searched again, with 2.5 times the effort and other random starts, 0 of 263 species and 2 of 32 saddles came out over 4 kJ/mol lower. The largest fall in a barrier was 41 kJ/mol (13%). The reaction enthalpies moved by a mean of 0.1 kJ/mol (0.04%). That leaves out 1 whose repeat hadn't ended.", "products_less_reactants": {"enthalpy_at_298_K_kJ_per_mol": {"ωB97M-V": 424.5, "PBE0-D3(BJ)": 393.5, "r²SCAN-D4": 377.0, "ωB97M(2)": 422.8, "CCSD(T)": 420.2}, "agreement": "The 5 values agree on its sign. They span 48 kJ/mol, or 11% of ωB97M-V's.", "its_parts_kJ_per_mol": {"ωB97M-V electronic energy": 438.5, "spin–orbit shift": 0.0, "PBE0-D3(BJ) zero-point energy": -17.0, "heating to 298 K": 3.0}, "PBE0-D3(BJ)_entropy_at_298_K_J_per_mol_K": 203, "ωB97M-V_Gibbs_energy_at_1_bar_kJ_per_mol": {"298 K": 364, "500 K": 322, "700 K": 282}, "D3(BJ)_dispersion's_part_of_PBE0's_value_kJ_per_mol": 20.7}, "the_broken_bond_in_PBE0-D3(BJ)": {"ligand": "NMe2", "distances_Å": {"Si–N": 1.716}, "bond_order": 0.82, "relaxed_force_constant_N_per_m": 423, "ligand's_intrinsic_charge_e": -0.37, "ligand's_Bader_charge_e": -0.79, "electronic_energy_to_part_the_unrelaxed_fragments_kJ_per_mol": 414, "their_relaxation_afterwards_kJ_per_mol": {"the rest": -5, "the ligand": -1}}, "ceilings_on_the_rate": {"method": "A rough ceiling, as no path was searched: the equilibrium constant, times the rate at which the two products would rejoin if every collision of hard spheres 5 Å across did so, and at most kT/h. A barrier to rejoining, a change of spin or the need to line up makes the real rate lower, perhaps by powers of ten. It's the forward rate alone, in the high-pressure limit, so a small molecule at a reactor's pressure can be far slower, and a surface far faster. The rates aren't checked against measurements, and an error of 10 kJ/mol changes one 8-fold at 300 °C. The methods share their entropies, whose error can be tenfold too, and isn't in the spread.", "200 °C": {"log10_of_the_rate_per_s": {"ωB97M-V": -26.4, "PBE0-D3(BJ)": -23.0, "r²SCAN-D4": -21.1, "ωB97M(2)": -26.2, "CCSD(T)": -25.9}, "spread_across_methods_in_powers_of_ten": 5.2, "in_ωB97M-V": {"set_by": "the products' parting", "ΔH_kJ_per_mol": 424, "log10_of_the_prefactor_of_exp(−ΔH/RT)_per_s": 20.4}}, "300 °C": {"log10_of_the_rate_per_s": {"ωB97M-V": -18.2, "PBE0-D3(BJ)": -15.4, "r²SCAN-D4": -13.9, "ωB97M(2)": -18.1, "CCSD(T)": -17.8}, "spread_across_methods_in_powers_of_ten": 4.3, "in_ωB97M-V": {"set_by": "the products' parting", "ΔH_kJ_per_mol": 423, "log10_of_the_prefactor_of_exp(−ΔH/RT)_per_s": 20.3}}, "400 °C": {"log10_of_the_rate_per_s": {"ωB97M-V": -12.5, "PBE0-D3(BJ)": -10.1, "r²SCAN-D4": -8.8, "ωB97M(2)": -12.4, "CCSD(T)": -12.2}, "spread_across_methods_in_powers_of_ten": 3.7, "in_ωB97M-V": {"set_by": "the products' parting", "ΔH_kJ_per_mol": 422, "log10_of_the_prefactor_of_exp(−ΔH/RT)_per_s": 20.2}}}, "species": [{"species": "Si(NMe2)3(OH)", "name": "tris(dimethylamino)(hydroxy)silane", "formula": "C6H19N3OSi", "spin": "singlet", "starts_relaxed": {"by the learned potential": 32, "by DFT, until clearly higher": 2}, "in_PBE0-D3(BJ)": {"bonds_to_the_centre": [{"ligand": "NMe2", "count": 3, "distances_Å": {"Si–N": 1.712}, "bond_order": 0.82, "relaxed_force_constant_N_per_m": 428, "ligand's_intrinsic_charge_e": -0.37}, {"ligand": "OH", "count": 1, "distances_Å": {"Si–O": 1.655}, "bond_order": 0.75, "relaxed_force_constant_N_per_m": 435, "ligand's_intrinsic_charge_e": -0.47}], "angles_degrees": {"N–Si–N": [106, 112, 114], "N–Si–O": [103, 109, 114]}, "centre's_charge_e": {"intrinsic": 1.57, "Bader": 3.18}, "dipole_moment_D": 1.22, "highest_filled_level_eV": -5.99, "orbital_gap_eV": 5.7, "zero_point_energy_kJ_per_mol": 692.0, "entropy_at_298_K_J_per_mol_K": 524, "strongest_harmonic_infrared_bands_[cm⁻¹,km/mol]": [[853, 273], [1028, 422], [2972, 330], [2981, 272], [3015, 303]], "atoms_Å": "Si 0.000 0.000 0.000; C -0.014 -1.964 1.916; N -0.373 -0.615 1.554; C -0.716 0.203 2.687; H -0.842 -2.465 2.434; H 0.228 -2.546 1.027; H 0.856 -1.990 2.588; H -0.939 1.221 2.368; H 0.101 0.248 3.422; H -1.597 -0.193 3.209; C -0.575 2.556 -0.917; N -1.005 1.373 -0.218; C -2.427 1.328 0.008; H -1.030 2.639 -1.914; H 0.508 2.550 -1.041; H -0.846 3.462 -0.358; H -2.698 0.423 0.553; H -2.996 1.345 -0.933; H -2.762 2.188 0.603; C 2.335 0.350 -1.479; N 1.649 0.388 -0.214; C 2.390 1.050 0.827; H 1.742 -0.191 -2.214; H 3.302 -0.160 -1.382; H 2.538 1.359 -1.871; H 3.368 0.575 0.976; H 1.850 1.001 1.774; H 2.573 2.111 0.600; O -0.245 -1.196 -1.117; H -1.152 -1.335 -1.383"}}, {"species": "Si(NMe2)2(OH)", "name": "bis(dimethylamido)(hydroxo)silicon", "formula": "C4H13N2OSi", "spin": "doublet", "⟨S²⟩_in_ωB97M-V": 0.752, "starts_relaxed": {"by the learned potential": 32, "by DFT, until clearly higher": 3}, "in_PBE0-D3(BJ)": {"bonds_to_the_centre": [{"ligand": "NMe2", "count": 2, "distances_Å": {"Si–N": 1.716}, "bond_order": 0.93, "relaxed_force_constant_N_per_m": 418, "ligand's_intrinsic_charge_e": -0.31}, {"ligand": "OH", "count": 1, "distances_Å": {"Si–O": 1.664}, "bond_order": 0.8, "relaxed_force_constant_N_per_m": 407, "ligand's_intrinsic_charge_e": -0.46}], "angles_degrees": {"N–Si–N": [108], "N–Si–O": [102, 117]}, "centre's_charge_e": {"intrinsic": 1.13, "Bader": 2.36}, "centre's_intrinsic_spin_population": 0.72, "dipole_moment_D": 0.74, "highest_filled_level_eV": -5.05, "orbital_gap_eV": 3.54, "zero_point_energy_kJ_per_mol": 472.2, "entropy_at_298_K_J_per_mol_K": 447, "strongest_harmonic_infrared_bands_[cm⁻¹,km/mol]": [[830, 271], [1018, 206], [1327, 106], [2988, 278], [2995, 119]], "atoms_Å": "Si 0.000 0.000 0.000; C 1.456 -0.918 2.148; N 0.218 -0.359 1.663; C -0.870 -0.486 2.603; H 1.351 -1.980 2.406; H 2.237 -0.826 1.393; H 1.789 -0.390 3.051; H -1.779 -0.053 2.192; H -0.630 0.041 3.534; H -1.065 -1.536 2.861; C 2.066 1.848 0.187; N 1.420 0.789 -0.552; C 1.977 0.571 -1.862; H 3.132 1.632 0.338; H 1.603 1.964 1.167; H 1.995 2.809 -0.339; H 1.452 -0.244 -2.365; H 3.039 0.301 -1.802; H 1.900 1.467 -2.494; O -1.403 0.895 0.011; H -1.839 0.978 -0.836"}}, {"species": "NMe2", "name": "dimethylaminyl radical", "formula": "C2H6N", "smiles": "C[N]C", "spin": "doublet", "⟨S²⟩_in_ωB97M-V": 0.754}], "run_times": ["search over shapes, conformers and spins, with the learned potential OrbMol-v2, 3 runs (9 to 30 atoms): 11 to 121 s each on 4 vCPUs (AMD EPYC).", "PBE0-D3(BJ) relaxations and vibrations, in the DFT code (30 atoms): 81 s on 16 vCPUs (AMD EPYC).", "single points in four functionals, with PBE0's charges and bond orders, in the DFT code (30 atoms): 73 s on 16 vCPUs (AMD EPYC).", "PBE0-D3(BJ) relaxations and vibrations, in the DFT code (21 atoms): 225 s on 8 vCPUs (AMD EPYC).", "single points in four functionals, with PBE0's charges and bond orders, in the DFT code (21 atoms): 111 s on 8 vCPUs (AMD EPYC).", "PBE0-D3(BJ) relaxations and vibrations, in the DFT code (9 atoms): 16 s on 4 vCPUs (AMD EPYC).", "single points in four functionals, with PBE0's charges and bond orders, in the DFT code (9 atoms): 31 s on 4 vCPUs (AMD EPYC).", "CCSD(T) in a triple-zeta basis, and MP2 in a quadruple-zeta one, in the DFT code (30 atoms): 38 s on one H200.", "CCSD(T) in a triple-zeta basis, and MP2 in a quadruple-zeta one, in the DFT code, in which at least one calculation stopped for want of memory (21 atoms): 180 s on 16 vCPUs (AMD EPYC).", "CCSD(T) in a triple-zeta basis, and MP2 in a quadruple-zeta one, in the DFT code (21 atoms): 1,476 s on 32 vCPUs (AMD EPYC).", "CCSD(T) in a triple-zeta basis, and MP2 in a quadruple-zeta one, in the DFT code (9 atoms): 28 s on 8 vCPUs (AMD EPYC).", "PBE0-D3(BJ) single points of the two unrelaxed fragments, in the DFT code (21 atoms): 10 s on 8 vCPUs (AMD EPYC)."]}